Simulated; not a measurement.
{"formula": "C17H15BrO2S", "space_group": "P-1", "property": "effective masses", "method": {"name": "r²SCAN+rVV10 without spin–orbit coupling or phonons, as the bare bands' conductivity masses, averaged over each edge's carriers at 300 K", "program": "The DFT code and BoltzTraP2 26.3.1"}, "notes": ["A carrier's mass is the harmonic mean over directions.", "The distance to the next band is the least at one k-point, among the states within 0.1 eV of the edge.", "A density-of-states mass gives the effective density of states at 300 K, and can lie under the conductivity mass where a band isn't parabolic.", "Coordinates of k are in the reciprocal axes of the conventional cell.", "The remaining notes are on the crystal's structure and ground state.", "In a crystal of molecules, the gap in r²SCAN+rVV10 was typically 35 to 45% narrower than by G₀W₀ in our tests."], "structure": {"cell": {"a": 7.523, "b": 9.625, "c": 10.95, "alpha": 75.27, "beta": 80.81, "gamma": 67.88}, "sites": [["C", "2i", 0.0096, 0.3289, 0.1778], ["C", "2i", 0.0255, 0.4336, 0.3655], ["C", "2i", 0.0559, 0.3065, 0.3012], ["C", "2i", 0.0467, 0.2036, 0.1229], ["C", "2i", 0.1379, 0.1547, 0.3621], ["C", "2i", 0.1301, 0.0523, 0.1842], ["C", "2i", 0.1765, 0.0283, 0.3086], ["C", "2i", 0.2605, 0.8973, 0.4064], ["C", "2i", 0.2689, 0.9515, 0.5096], ["C", "2i", 0.3027, 0.9683, 0.7255], ["C", "2i", 0.342, 0.8805, 0.6332], ["C", "2i", 0.3749, 0.9014, 0.8433], ["C", "2i", 0.434, 0.3129, 0.6822], ["C", "2i", 0.4414, 0.3252, -0.0036], ["C", "2i", 0.4763, 0.3417, 0.2167], ["C", "2i", 0.4546, 0.7245, 0.6643], ["C", "2i", 0.4856, 0.7454, 0.8748], ["H", "2i", 0.0177, 0.4551, 0.6994], ["H", "2i", 0.053, 0.5552, 0.8763], ["H", "2i", 0.0829, 0.5659, 0.555], ["H", "2i", 0.1582, 0.4181, 0.4042], ["H", "2i", 0.1533, 0.9579, 0.14], ["H", "2i", 0.2112, 0.0881, 0.7049], ["H", "2i", 0.3416, 0.971, 0.9136], ["H", "2i", 0.3565, 0.4471, -0.0128], ["H", "2i", 0.3484, 0.3048, 0.6145], ["H", "2i", 0.3513, 0.2683, 0.9762], ["H", "2i", 0.3871, 0.4624, 0.1961], ["H", "2i", 0.3719, 0.4251, 0.7075], ["H", "2i", 0.4386, 0.6872, 0.0761], ["H", "2i", 0.4465, 0.2207, 0.7659], ["H", "2i", 0.5096, 0.3462, 0.4053], ["O", "2i", 0.1943, 0.1088, 0.4827], ["O", "2i", 0.2121, 0.7039, 0.2946], ["S", "2i", 0.3286, 0.705, 0.3926], ["Br", "2i", 0.0227, 0.7555, 0.0463]], "relaxed_in": "r²SCAN+rVV10", "starting_structure": "a measured one from the Crystallography Open Database"}, "values": {"electron_mass_mₑ": 14, "electron_masses_by_direction_mₑ": {"at 9° from [101]": 7.7, "at 30° from [10−1]": 16, "at 3° from the normal to the ac plane": 43}, "electron_density_of_states_mass_mₑ": 10, "effective_density_of_conduction_states_at_300_K_per_cm3": 8.3e+20, "conduction_bottom_at": "zone-boundary point k = (0.5, 0.5, 0)", "distance_to_the_next_conduction_band_eV": 0.0, "hole_mass_mₑ": 14, "hole_masses_by_direction_mₑ": {"at 20° from [1−11]": 9.4, "at 26° from the normal to the bc plane": 14, "at 10° from b": 30}, "hole_density_of_states_mass_mₑ": 9.9, "effective_density_of_valence_states_at_300_K_per_cm3": 7.8e+20, "valence_top_at": "near k = (0.47, 0.43, 0.58)", "distance_to_the_next_valence_band_eV": 0.0}, "ground_state": {"method": "r²SCAN+rVV10", "program": "dft", "energy_above_hull_meV_per_atom": 201, "magnetic_order": "none"}, "notes_on_the_results": {"notes": ["The remaining notes are on the crystal's structure and ground state.", "Its volume ends 6% smaller than in the measured structure from which it began. The calculation leaves out thermal and zero-point expansion."], "on_the_method": {"known_error": "We have no test on crystals of molecules or on bands as narrow as its electrons' and holes', whose masses depend strongly on the functional, and whose real carriers often hop as small polarons."}}, "run_times": {"this_property": ["r²SCAN+rVV10 single point with band energies, 6 runs (72 atoms, 18 k-points): from 9 s (bands at 2 k-points) to 2.3 min (bands at 320 k-points) on 16 vCPUs, summing to 6.5 min.", "BoltzTraP2, band interpolation and Boltzmann transport (72 atoms, 6 bands, 306 irreducible k-points): 3 s on 4 vCPUs (AMD EPYC).", "Together these used 1.7 vCPU-hours."]}}